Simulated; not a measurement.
{"formula": "ZnGeSb2", "space_group": "I-42d", "property": "band gap", "method": {"name": "HSE06, without phonons or spin–orbit coupling, but for the values that name the coupling", "program": "dft"}, "notes": ["The change that spin–orbit coupling makes to the gap is from HSE06 made self-consistent with it.", "In our tests on 16 gaps under 4 eV, HSE06 with the coupling was 0.2 eV narrower than measured on average, and it can be 1 eV narrower in an ionic crystal."], "structure": {"cell": {"a": 6.092, "c": 12.095}, "sites": [["Zn", "4a", 0, 0, 0], ["Ge", "4b", 0, 0, 0.5], ["Sb", "8d", 0.2453, 0.25, 0.125]], "relaxed_in": "r²SCAN+rVV10", "starting_structure": "a calculated one, made by putting other elements into a structure from the Materials Project or the Crystallography Open Database and relaxing it with the learned potential PET-OMat"}, "values": {"band_gap_eV": 0.6, "gap_type": "direct", "valence_top_at": "Γ", "conduction_bottom_at": "Γ", "least_direct_gap_eV": 0.6, "band_gap_with_spin_orbit_eV": 0.38, "least_direct_gap_with_spin_orbit_eV": 0.38}, "ground_state": {"method": "r²SCAN+rVV10", "program": "dft", "energy_above_hull_meV_per_atom": 15, "band_gap_eV": 0.23, "band_gap_with_spin_orbit_eV": 0.0, "magnetic_order": "none"}, "notes_on_the_results": {"on_the_method": {"known_error": "In our tests on 27 semiconductors to which it gave under 1 eV, HSE06 missed the measured gap by 0.2 eV on average."}}, "run_times": {"this_property": ["HSE06 single point with band energies, 2 runs (8 atoms, 75 k-points): 53 s (bands at 3 k-points) and 56 s (bands at 4 k-points) on 16 vCPUs (AMD EPYC).", "HSE06+SOC single point (8 atoms, 75 k-points): 3.9 min on 16 vCPUs (AMD EPYC).", "HSE06+SOC single point with band energies, 3 runs (8 atoms, 75 k-points, bands at 3 k-points): 3.2 to 4.8 min each on 32 vCPUs, summing to 12 min.", "Together these used 7.7 vCPU-hours."]}}